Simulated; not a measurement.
{"formula": "K4LiPa3Se8", "space_group": "R-3m", "property": "plasma frequency and Fermi velocity", "method": {"name": "r²SCAN+rVV10", "program": "The DFT code and BoltzTraP2 26.3.1", "known_error": "In our tests on 28 metals, its plasma frequencies missed the measured ones by 13% in the median and were mostly too high, most of all in the magnets Fe and FeSn, at 1.7 and 2.6 times the measured."}, "notes": ["BoltzTraP2 interpolated the bands from 146 irreducible k-points. The sums over the Fermi surface are at 300 K, without spin–orbit coupling. The plasma frequency is Drude's, unscreened. All electrons are taken to have one mean free path λ, which isn't calculated. Correlations that make electrons heavier are left out.", "In reality an actinide's 5f bands are much changed by spin–orbit coupling and by correlation, which are left out, so these figures are only a rough guide wherever those bands reach the Fermi level.", "These are the figures of the magnetic order that is given, and can change much with that order.", "The remaining notes are on the crystal's structure and ground state.", "Few compounds of Pa have been made, so a missing competing phase is likelier than usual.", "A partly filled 5f shell has several states in r²SCAN, and a calculation can end in one that is up to 0.1 eV per atom above the lowest, with another gap and another ranking of the magnetic orders.", "r²SCAN puts the filled 5f levels of protactinium too high and the empty ones too low, which can close a gap, and then makes its magnetic order unreliable.", "r²SCAN+rVV10 can give a metal moments that are too large, or that the real one lacks, and can choose the wrong order."], "caution": "The crystal's structure or ground state is in some doubt; see the notes after the results.", "structure": {"cell": {"a": 8.394, "c": 22.807}, "sites": [["K", "3a", 0, 0, 0], ["K", "9e", 0.5, 0, 0], ["Li", "3b", 0, 0, 0.5], ["Pa", "9d", 0.5, 0, 0.5], ["Se", "6c", 0, 0, 0.238], ["Se", "18h", 0.1643, 0.8357, 0.0973]], "relaxed_in": "r²SCAN+rVV10", "starting_structure": "a calculated one from the Alexandria database"}, "values": {"plasma_frequency_eV": 0.81, "rms_fermi_velocity_1e5_m_per_s": 1.32, "resistivity_times_mean_free_path_1e-16_ohm_m2": 105, "lowest_plasma_frequency_eV": 0.34, "highest_plasma_frequency_eV": 0.97, "resistivity_times_mean_free_path_along_best_axis_1e-16_ohm_m2": 74.1, "resistivity_times_mean_free_path_along_worst_axis_1e-16_ohm_m2": 647, "spin_polarisation_of_current_percent": 100}, "ground_state": {"method": "r²SCAN+rVV10", "program": "dft", "energy_above_hull_meV_per_atom": 34, "magnetic_order": "ferromagnetic", "kind_of_order_is_decided_in_this_method": false}, "notes_on_the_results": {"notes": ["The plasma frequency is 0.97 eV in the ab plane and 0.34 along c, with a root mean square of 0.81.", "The resistivity times λ is 74.1 × 10⁻¹⁶ Ω m² in the ab plane and 647 along c, with a harmonic mean of 105.", "The mean plasma frequency is 0.81 eV for the majority spin and 0.00 eV for the minority spin, which add in squares. In these sums the two spins have 0.42 and 0.00 states per eV and atom. With one relaxation time, the current's spin polarisation is 100%, in favour of the majority spin.", "The remaining notes are on the crystal's structure and ground state.", "The ground state's moments on protactinium are the spins alone, without the orbital moments that spin–orbit coupling brings. The real moments on protactinium, and their order, may be quite different, or they may vanish.", "The magnetic order is undecided, since the lowest states are too close to rank with confidence."]}, "run_times": {"this_property": ["r²SCAN+rVV10 single point with band energies, 5 runs (16 atoms, 8×8×8 k-mesh, spin-polarised): from 61 s (bands at 28 k-points) to 3.0 min (bands at 320 k-points) on 16 vCPUs (Intel Xeon), summing to 9.8 min.", "BoltzTraP2, band interpolation and Boltzmann transport, 3 runs (16 atoms, 7 bands): from 2 s (28 irreducible k-points) to 2 s (146 irreducible k-points) on 4 vCPUs (AMD EPYC), summing to 6 s.", "Together these used 2.6 vCPU-hours."]}}